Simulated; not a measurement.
{"formula": "Ca2SeCl2", "space_group": "R-3m", "property": "one free layer's structure and bands, and the energy to peel it off the crystal", "method": {"name": "r²SCAN+rVV10, with HSE06 for the gap that is marked so", "program": "dft", "known_error": "In our tests its exfoliation energies lay within the wide scatter of measurements for three crystals and 35% under the one measurement for a fourth, the gaps of 11 monolayers were on average a fifth narrower than tunnelling spectra give on a substrate (which itself narrows them), and the ionisation energies of three dichalcogenides were within 0.15 eV of the usual values on a substrate, so that with the narrow gaps their affinities came out 0.4 to 0.6 eV too large, while wide-gap BN's ionisation energy was 1.5 eV too small. Those tests were all without HSE06."}, "notes": ["The layer's values leave out spin–orbit coupling.", "The shortest contact between the crystal's layers is Cl–Cl.", "The layer was relaxed with about 14 Å of vacuum between its images, keeping its symmetry, and wasn't tested for distortions or unstable vibrations. Its cell is converged to about 0.3% by its stress, with any steps made between relaxations in fixed cells.", "The space group and the ground state are the bulk crystal's, as are the sizes of the errors in the later notes, though their warnings about the method hold for the layer too.", "The remaining notes are on the crystal's structure and ground state.", "The gap in r²SCAN+rVV10 is typically 20 to 30% too narrow, by our tests."], "caution": "Some of these results are doubtful; see the notes after them.", "structure": {"free_layer": {"layer_group_in_its_standard_setting": "p-3m1", "cell": {"a": 4.129, "b": 4.129, "gamma": 120.0}, "columns": ["element", "x", "y", "height_Å"], "atoms": [["Ca", 0.6667, 0.3333, -1.736], ["Ca", 0.3333, 0.6667, 1.736], ["Se", 0.0, 0.0, 0.0], ["Cl", 0.3333, 0.6667, -3.102], ["Cl", 0.6667, 0.3333, 3.102]], "relaxed_in": "r²SCAN+rVV10"}, "bulk_crystal": {"cell": {"a": 4.129, "c": 27.324}, "sites": [["Ca", "6c", 0, 0, 0.3968], ["Se", "3a", 0, 0, 0], ["Cl", "6c", 0, 0, 0.2201]], "relaxed_in": "r²SCAN+rVV10", "starting_structure": "a calculated one from the Alexandria database"}}, "values": {"exfoliation_energy_meV_per_Å2": 10.6, "exfoliation_energy_meV_per_atom": 31, "exfoliation_energy_from_a_better_stacking_meV_per_Å2": 12.0, "layer_band_gap_eV": 3.78, "layer_gap_is_direct": false, "layer_least_direct_gap_eV": 4.37, "layer_valence_top_at": "Γ", "layer_conduction_bottom_at": "M", "layer_band_gap_hse06_eV": 4.41, "layer_ionisation_energy_eV": 6.74, "layer_electron_affinity_eV": 2.96, "layer_magnetic_order": "none", "layer_thickness_between_outermost_nuclei_Å": 6.2, "layer_strain_when_freed_percent": 0.0, "layer_spacing_in_the_crystal_Å": 9.11, "shortest_contact_between_layers_Å": 3.77}, "ground_state": {"method": "r²SCAN+rVV10", "program": "dft", "energy_above_hull_meV_per_atom": 24, "magnetic_order": "none"}, "notes_on_the_results": {"notes": ["By an estimate from runs of rigid layers, the crystal would gain 1.5 meV/Å² by sliding its layers to another stacking.", "Where the edges lie is less sure than the gap, since other valleys may come close.", "In HSE06, by the DFT code, at the same positions and without spin–orbit coupling, the layer's gap is 4.41 eV, indirect by 0.64 eV. The crystal's gap in HSE06 is 4.34 eV."]}, "run_times": {"this_property": ["r²SCAN+rVV10 single point, 7 runs (5 atoms): from 4 s (108 k-points) to 9 s (36 k-points, cell with vacuum) on 4 vCPUs (Intel Xeon), summing to 48 s.", "r²SCAN+rVV10 relaxation in a fixed cell, 2 runs (5 atoms, 36 k-points, cell with vacuum): 10 s (4 steps) and 12 s (3 steps) on 4 vCPUs (Intel Xeon).", "r²SCAN+rVV10 single point with band energies, 2 runs (5 atoms, 36 k-points, cell with vacuum): 7 s (bands at 15 k-points) and 14 s (bands at 32 k-points) on 4 vCPUs (Intel Xeon).", "HSE06 single point with band energies, 2 runs (5 atoms, bands at 1 k-point): 6 s (49 k-points) and 8 s (25 k-points, cell with vacuum) on 16 vCPUs (AMD EPYC).", "Together these used 9.8 vCPU-minutes."]}}